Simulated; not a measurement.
{"formula": "Al2C", "space_group": "P6_3/mmc", "property": "electric field gradients and quadrupole couplings", "method": {"name": "r²SCAN", "program": "dft", "known_error": "In our tests on 74 crystals, 83 quadrupole couplings of various elements lay typically 10% from the measured ones, and within 25% four times in five, though small ones can be far off."}, "notes": ["The gradients are for atoms at rest. Vzz is the tensor's principal value of largest size. A coupling is the size of eQVzz/h, for the isotope's tabulated quadrupole moment Q (Stone, IAEA, INDC(NDS)-0833, 2021)."], "caution": "The crystal's structure or ground state is in some doubt; see the notes after the results.", "structure": {"cell": {"a": 3.121, "c": 9.332}, "sites": [["Al", "4f", "1/3", "2/3", 0.1096], ["C", "2a", 0, 0, 0]], "relaxed_in": "r²SCAN", "starting_structure": "a calculated one from the Alexandria database"}, "values": {"sites": {"Al": {"Vzz_1e21_V_per_m2": -2.47, "asymmetry": 0.0, "Vzz_axis": "along c", "isotope": "27Al", "quadrupole_coupling_size_MHz": 8.77, "highest_NQR_line_MHz": 2.63}, "C": {"Vzz_1e21_V_per_m2": 0.66, "asymmetry": 0.0}}}, "ground_state": {"method": "r²SCAN", "program": "dft", "energy_above_hull_meV_per_atom": 101, "magnetic_order": "none"}, "notes_on_the_results": {"notes": ["By Löwdin's projections, Al's p orbital along the axis of Vzz holds 0.74 electrons, and the two across it 0.47 each on average. These counts move charge from anions to cations, so they compare only between sites with like neighbours, and to about 0.03 electron. In our tests such counts followed large changes of a gradient, but not always those of about 10%.", "The remaining notes are on the crystal's structure and ground state.", "In r²SCAN, a gap as narrow as this crystal's is often half the real one, or less."]}, "run_times": {"this_property": ["r²SCAN single point with electric field gradients, 2 runs (6 atoms): 5 s (2,800 k-points) and 11 s (6,084 k-points) on 4 vCPUs (AMD EPYC).", "r²SCAN single point (6 atoms, 1,536 k-points): 5 s on 4 vCPUs (AMD EPYC).", "Together these used 84 vCPU-seconds."]}}